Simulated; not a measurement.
{"formula": "MgTi4InC2", "space_group": "P-6m2", "property": "electric field gradients and quadrupole couplings", "method": {"name": "r²SCAN", "program": "dft", "known_error": "In our tests on 74 crystals, 83 quadrupole couplings of various elements lay typically 10% from the measured ones, and within 25% four times in five, though small ones can be far off."}, "notes": ["The gradients are for atoms at rest. Vzz is the tensor's principal value of largest size. A coupling is the size of eQVzz/h, for the isotope's tabulated quadrupole moment Q (Stone, IAEA, INDC(NDS)-0833, 2021). A site's number counts its element's sites in the structure's order.", "Spin–orbit coupling is left out, which can move the gradients at and beside In. In our tests it moved some heavy elements' by next to nothing, and Bi's in Bi₂Se₃ by over half."], "caution": "Some of these results are doubtful; see the notes after them.", "structure": {"cell": {"a": 3.111, "c": 14.558}, "sites": [["Mg", "1a", 0, 0, 0], ["Ti", "2g", 0, 0, 0.3327], ["Ti", "2h", "1/3", "2/3", 0.1793], ["In", "1d", "1/3", "2/3", 0.5], ["C", "2i", "2/3", "1/3", 0.2562]], "relaxed_in": "r²SCAN", "starting_structure": "a calculated one from the Open Quantum Materials Database"}, "values": {"sites": {"Mg": {"Vzz_1e21_V_per_m2": -2.24, "asymmetry": 0.0, "isotope": "25Mg", "quadrupole_coupling_size_MHz": 10.8, "highest_NQR_line_MHz": 3.23}, "Ti1": {"Vzz_1e21_V_per_m2": 2.91, "asymmetry": 0.0, "isotope": "49Ti", "quadrupole_coupling_size_MHz": 17.4, "highest_NQR_line_MHz": 3.73}, "Ti2": {"Vzz_1e21_V_per_m2": 3.43, "asymmetry": 0.0, "isotope": "49Ti", "quadrupole_coupling_size_MHz": 20.5, "highest_NQR_line_MHz": 4.39}, "In": {"Vzz_1e21_V_per_m2": -23.9, "asymmetry": 0.0, "Vzz_axis": "along c", "isotope": "115In", "quadrupole_coupling_size_MHz": 447, "highest_NQR_line_MHz": 74.4}, "C": {"Vzz_1e21_V_per_m2": 0.23, "asymmetry": 0.0}}}, "ground_state": {"method": "r²SCAN", "program": "dft", "energy_above_hull_meV_per_atom": 21, "magnetic_order": "none"}, "notes_on_the_results": {"notes": ["By Löwdin's projections, In's p orbital along the axis of Vzz holds 1.09 electrons, and the two across it 0.66 each on average. These counts move charge from anions to cations, so they compare only between sites with like neighbours, and to about 0.03 electron. In our tests such counts followed large changes of a gradient, but not always those of about 10%.", "At Mg, Ti1, Ti2 and C, a coarser mesh of k-points may change the gradient by up to a quarter, or by 0.04 × 10²¹ V/m² where it is small."]}, "run_times": {"this_property": ["r²SCAN single point with electric field gradients (8 atoms, 4,056 k-points): 18 s on 16 vCPUs (AMD EPYC).", "r²SCAN single point with electric field gradients (8 atoms, 2,000 k-points): 28 s on 4 vCPUs (AMD EPYC).", "r²SCAN single point (8 atoms, 1,024 k-points): 25 s on 4 vCPUs (AMD EPYC).", "Together these used 8.3 vCPU-minutes."]}}